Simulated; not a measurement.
{"formula": "Zr2Pd3Cu4", "space_group": "C2/m", "property": "orbital make-up of the electronic states", "method": {"name": "r²SCAN, with Löwdin's projections of the states", "program": "our DFT code", "known_error": "In our tests on 61 crystals, our DFT code and VASP agreed within 0.05 eV on a centre and 1 point on a share nine times in ten, but another choice of orbitals often changes a share by 10 to 60% of itself, and typically moves a centre by 0.1 eV, or by 0.3 for an early metal's d and 0.7 for a metal's p."}, "notes": ["Our DFT code projects the states on free atoms' orbitals, made orthogonal by Löwdin's method, and our own script averages over energy, so counts and shares are approximate.", "A shell's centre is the mean energy of the middle 80% of its filled states, over all its element's atoms, and its marks are the means around their 10% and 90% points. Its count includes its share of the bonds, so a formally empty shell has one too.", "Energies are from the Fermi level, and states are counted down to −12 eV, or −17 for Zr 4d. A shell may have gaps between its marks, so its centre is a mean and needn't be a level. Weight in a distant band can pull a mark far out, and the centre too.", "Densities of states are of both spins, and are converged to about 5%, except beside narrow peaks and in dips. Those at the Fermi level are averaged over about 0.1 eV, so beside a steep edge they take in its tail.", "The rest of the states lies in shells that aren't named, such as most elements' outer s, or in no orbital, as between the atoms. Most metals' empty p shells aren't projected on, so their neighbours' counts and shares take in part of that weight."], "structure": {"cell": {"a": 8.837, "b": 3.859, "c": 8.331, "beta": 109.72}, "sites": [["Zr", "4i", 0.3314, 0, 0.7733], ["Pd", "2a", 0, 0, 0], ["Pd", "4i", 0.3355, 0, 0.436], ["Cu", "4i", 0.0016, 0, 0.6637], ["Cu", "4i", 0.3345, 0, 0.1082]], "relaxed_in": "r²SCAN", "starting_structure": "a calculated one from the Alexandria database"}, "values": {"filled_shells": {"Zr 4d": {"electrons_per_atom": 3.1, "centre_eV": -2.97, "lower_mark_eV": -5.4, "upper_mark_eV": -0.5}, "Pd 4d": {"electrons_per_atom": 9.3, "centre_eV": -3.65, "lower_mark_eV": -5.1, "upper_mark_eV": -1.9}, "Cu 3d": {"electrons_per_atom": 9.7, "centre_eV": -3.14, "lower_mark_eV": -4.5, "upper_mark_eV": -2.1}}, "states_at_the_fermi_level_per_eV_per_atom": 0.38, "mean_states_per_eV_per_atom_in_ranges_from_the_fermi_level": {"−1.5 to 0 eV": 0.47, "−0.3 to 0 eV": 0.37, "0 to 0.3 eV": 0.47, "0 to 1.5 eV": 0.46}, "shares_at_the_fermi_level_percent": {"Zr 4d": 41, "Pd 4d": 15, "Cu 3d": 8, "the rest": 35}, "states_at_the_fermi_level_per_eV_per_atom_of_its_element": {"Zr 4d": 0.71, "Pd 4d": 0.17, "Cu 3d": 0.069}}, "ground_state": {"method": "r²SCAN", "program": "our DFT code", "energy_above_hull_meV_per_atom": 102, "magnetic_order": "none"}, "notes_on_the_results": {"notes": ["Within 1.5 eV of the Fermi level the density of states, per eV and atom and averaged over about 0.1 eV, is highest (0.81) at the upper end of that range. Within 1.5 eV of the Fermi level it is lowest (0.29) at +0.65 eV."]}, "run_times": {"this_property": ["Our DFT code, r²SCAN single point with density of states (9 atoms, 11×11×11 k-mesh, 19×19×19 k-mesh for the density of states): 1.8 min on 16 vCPUs (Intel Xeon)."]}}